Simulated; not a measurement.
{"formula": "CrB", "space_group": "Cmcm", "property": "relaxed structure and ground state", "method": {"name": "PBEsol", "program": "dft", "in_general": "The crystal is relaxed with density functional theory in a plane-wave PAW code, using PBEsol, a GGA functional, with spin. DFT starts from a learned potential's guess (PET-MAD or PET-OMat) where that lies near the starting structure, and from the starting structure too where the guess goes far. A few collinear magnetic orders are tried wherever a moment survives, and the relaxation keeps the starting symmetry unless such an order lowers it. All this is at 0 K, for perfectly ordered crystals, without zero-point energy, spin–orbit coupling, a Hubbard U or long-range dispersion forces."}, "structure": {"cell": {"a": 2.893, "b": 7.773, "c": 2.894}, "sites": [["Cr", "4c", 0, 0.1455, 0.25], ["B", "4c", 0, 0.4348, 0.25]], "relaxed_in": "PBEsol", "starting_structure": "a measured one from the Crystallography Open Database", "before_relaxation": {"space_group": "Cmcm", "cell": {"a": 2.969, "b": 7.858, "c": 2.932}, "sites": [["Cr", "4c", 0, 0.1445, 0.25], ["B", "4c", 0, 0.435, 0.25]]}}, "values": {"volume_Å3_per_atom": 8.13, "density_g_per_cm3": 6.41, "formation_energy_eV_per_atom": -0.577, "band_gap_eV": 0.0, "magnetic_order": "none"}, "measured": ["Measured at an unlisted temperature: a = 2.969 Å, b = 7.858 Å and c = 2.932 Å (Wyckoff, Crystal Structures, volume 1, 1963; COD 9008948). The relaxed volume is 4.9% smaller. In the measured cell, the relaxed fractional coordinates put every atom within 0.01 Å of its measured place."], "notes_on_the_results": {"notes": ["Relaxed CrB: space group Cmcm, 4 atoms in the primitive cell, 8.13 Å³ per atom, 6.41 g/cm³", "Neighbours: Cr has 7 B (4 at 2.14, 2 at 2.18 and 1 at 2.25 Å) and 10 Cr (4 at 2.61, 2 at 2.68 and 4 at 2.89 Å). B has 2 B at 1.77 Å (110° apart) and 7 Cr (4 at 2.14, 2 at 2.18 and 1 at 2.25 Å).", "Formation energy: −0.577 eV per atom, from bcc Cr (space group Im-3m) and α-rhombohedral B (space group R-3m).", "Magnetism: no moments. No lower state came from starting with parallel or opposed spins.", "Band gap (PBEsol): none, so it is a metal. The density of states at the Fermi level, averaged over about 0.1 eV, is 0.67 per eV per atom."]}, "run_times": {"this_calculation": ["PBEsol single point, 20 runs: from 4 s (4 atoms, 270 k-points, spin-polarised) to 9 s (8 atoms, 486 k-points, spin-polarised, light settings) on 4 vCPUs (AMD EPYC), summing to 1.9 min.", "PBEsol single point (8 atoms, 486 k-points, spin-polarised, light settings): 7 s on 16 vCPUs (AMD EPYC).", "PBEsol relaxation (4 atoms, 1,200 k-points, 7 steps): 8 s on 4 vCPUs (AMD EPYC).", "PBEsol relaxation (4 atoms, 6,912 k-points, 7 steps): 13 s on 16 vCPUs (AMD EPYC).", "PBEsol single point with band energies (4 atoms, 1,350 k-points, bands at 1,002 k-points): 12 s on 4 vCPUs (AMD EPYC).", "Together these used 14 vCPU-minutes."]}}